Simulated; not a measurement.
{"formula": "C3H8ON2", "space_group": "Fdd2", "property": "band gap", "method": {"name": "HSE06, without phonons or spin–orbit coupling, but for the values that name the coupling", "program": "dft", "known_error": "In our tests on crystals of molecules or rare-gas atoms, HSE06's gap was 2 to 4.6 eV narrower than our G₀W₀'s and 3.8 narrower than one measured band gap, though 0.3 above one edge of absorption."}, "notes": ["HSE06's band edges were sought on its k-mesh, at points where the ground state's bands lie at or near their edges, and where its own levels pointed to a narrower gap. So a place that symmetry doesn't fix is usually taken from those bands, and is only rough.", "Coordinates of k are in the reciprocal axes of the conventional cell."], "structure": {"cell": {"a": 11.108, "b": 18.712, "c": 4.535}, "sites": [["C", "8a", 0, 0, 0], ["C", "16b", 0.0701, 0.1755, 0.2701], ["H", "16b", -0.0005, 0.1639, 0.4302], ["H", "16b", 0.0288, 0.2025, 0.0825], ["H", "16b", 0.0807, 0.4698, 0.8811], ["H", "16b", 0.1083, 0.1248, 0.1943], ["O", "8a", 0, 0, 0.7248], ["N", "16b", 0.0911, 0.4709, 0.6584]], "relaxed_in": "r²SCAN+rVV10", "starting_structure": "a measured one from the Crystallography Open Database"}, "values": {"band_gap_eV": 5.87, "gap_type": "indirect, but nearly direct", "valence_top_at": "near k = (0, 0.75, 0)", "conduction_bottom_at": "Γ", "least_direct_gap_eV": 5.89, "least_direct_gap_at": "Γ", "band_gap_with_spin_orbit_eV": 5.87}, "ground_state": {"method": "r²SCAN+rVV10", "program": "dft", "energy_above_hull_meV_per_atom": 96, "band_gap_eV": 4.79, "magnetic_order": "none"}, "notes_on_the_results": {"notes": ["At their nearest, the two edges' k-points lie 0.25 Å⁻¹ apart.", "Spin–orbit coupling doesn't change the gap in r²SCAN on this structure, and so is taken not to change HSE06's.", "The remaining notes are on the crystal's structure and ground state.", "Its volume ends 8% smaller than in the measured structure from which it began. The calculation leaves out thermal and zero-point expansion.", "Another structure of this formula, one from the Materials Project in space group P2_1/c, made of separate C₃H₈ON₂ molecules whose atoms are bonded differently, lies 8 meV per atom below the crystal."]}, "run_times": {"this_property": ["HSE06 single point with band energies (28 atoms, 30 k-points, bands at 1 k-point): 58 s on 16 vCPUs (Intel Xeon).", "r²SCAN single point (28 atoms, 48 k-points): 8 s on 4 vCPUs (AMD EPYC).", "r²SCAN single point (28 atoms, 160 k-points): 9 s on 16 vCPUs (AMD EPYC).", "r²SCAN single point with band energies (28 atoms, 48 k-points, bands at 60 k-points): 8 s on 16 vCPUs (AMD EPYC).", "r²SCAN single point with band energies, 2 runs (28 atoms, 48 k-points): 10 s (bands at 8 k-points) and 12 s (bands at 12 k-points) on 4 vCPUs (Intel Xeon).", "r²SCAN+SOC single point with band energies (28 atoms, 48 k-points, with a search for the band edges): 2.0 min on 16 vCPUs (Intel Xeon).", "Together these used 55 vCPU-minutes.", "Of these, the runs added for a study of the band edges with spin–orbit coupling used 39 vCPU-minutes."]}}